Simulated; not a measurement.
{"formula": "ZrTiRh2", "space_group": "Cmcm", "property": "electric field gradients and quadrupole couplings", "method": {"name": "r²SCAN", "program": "dft", "known_error": "In our tests on 74 crystals, 83 quadrupole couplings of various elements lay typically 10% from the measured ones, and within 25% four times in five, though small ones can be far off."}, "notes": ["The gradients are for atoms at rest. Vzz is the tensor's principal value of largest size. A coupling is the size of eQVzz/h, for the isotope's tabulated quadrupole moment Q (Stone, IAEA, INDC(NDS)-0833, 2021). A site's number counts its element's sites in the structure's order."], "caution": "Some of these results are doubtful; see the notes after them.", "structure": {"cell": {"a": 3.201, "b": 19.056, "c": 4.324}, "sites": [["Zr", "4c", 0, 0.1918, 0.25], ["Ti", "4c", 0, 0.943, 0.25], ["Rh", "4c", 0, 0.3377, 0.25], ["Rh", "4c", 0, 0.5541, 0.25]], "relaxed_in": "r²SCAN", "starting_structure": "a guess, made by putting other elements into another crystal's structure, and relaxing or resizing it with learned potentials"}, "values": {"sites": {"Zr": {"Vzz_1e21_V_per_m2": 3.17, "asymmetry": 0.59, "isotope": "91Zr", "quadrupole_coupling_size_MHz": 13.5, "highest_NQR_line_MHz": 3.82}, "Ti": {"Vzz_1e21_V_per_m2": 1.86, "asymmetry": 0.13, "Vzz_axis": "along c", "isotope": "49Ti", "quadrupole_coupling_size_MHz": 11.1, "highest_NQR_line_MHz": 2.38}, "Rh1": {"Vzz_1e21_V_per_m2": 6.11, "asymmetry": 0.06}, "Rh2": {"Vzz_1e21_V_per_m2": 5.28, "asymmetry": 0.82}}}, "ground_state": {"method": "r²SCAN", "program": "dft", "energy_above_hull_meV_per_atom": 0, "magnetic_order": "none"}, "notes_on_the_results": {"notes": ["At Zr, Rh1 and Rh2, a coarser mesh of k-points may change the gradient by up to a quarter, or by 0.04 × 10²¹ V/m² where it is small.", "Where the asymmetry is near 1, Vzz's sign and axis say little."]}, "run_times": {"this_property": ["r²SCAN single point with electric field gradients, 2 runs (8 atoms): 14 s (1,440 k-points) and 26 s (3,000 k-points) on 16 vCPUs (AMD EPYC)."]}}